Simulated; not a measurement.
{"formula": "Hf3NiPt2Al3", "space_group": "P-62m", "property": "relaxed structure and formation energy", "method": {"name": "r²SCAN", "program": "dft", "known_error": "On alloys and other crystals with few anions or none in our tests, it missed measured formation enthalpies by 0.05 eV per atom and volumes by 1.5% on average. Its competing phases and elements may have used any of our builds. Put on one zero, their energies agreed within 0.13 meV per atom in nine of ten, but about one magnetic run in fifty ended in another state."}, "notes": ["A learned potential took the relaxation's first steps, and DFT finished it. No distortion of lower symmetry was looked for, except any that an order of spins or orbitals brings, so the crystal may be unstable against one.", "The values with spin–orbit coupling rest on a further run, with no atom moved. All the others leave it out.", "The hull is built from a list of measured and predicted phases of these elements, in the same method. Most of those were relaxed by a learned potential and then loosely by DFT, which in a few left the potential's cell as it was.", "In our tests the cohesive energies of 22 transition metals missed by 0.4 eV per atom on average, and a compound carries its elements' errors in proportion.", "The states at the Fermi level are averaged over about 0.1 eV.", "The formation energy is relative to hcp Hf, ferromagnetic fcc Ni, fcc Pt and fcc Al.", "Our list of phases has no other structure of this formula, so none was compared."], "structure": {"cell": {"a": 7.044, "c": 3.511}, "sites": [["Hf", "3f", 0.398, 0, 0], ["Ni", "1a", 0, 0, 0], ["Pt", "2d", "1/3", "2/3", 0.5], ["Al", "3g", 0.7558, 0, 0.5]], "relaxed_in": "r²SCAN", "before_relaxation": {"source": "a guess, made by putting other elements into another crystal's structure, and relaxing or resizing it with learned potentials", "space_group": "P-62m", "cell": {"a": 7.048, "c": 3.48}, "sites": [["Hf", "3f", 0.3963, 0, 0], ["Ni", "1a", 0, 0, 0], ["Pt", "2d", "1/3", "2/3", 0.5], ["Al", "3g", 0.7545, 0, 0.5]]}}, "values": {"formation_energy_eV_per_atom": -0.97, "energy_above_hull_meV_per_atom": 1, "cohesive_energy_eV_per_atom": 6.07, "band_gap_eV": 0.0, "states_at_fermi_level_per_eV_per_atom": 0.2, "unenhanced_sommerfeld_coefficient_mJ_per_K2_per_mol_of_atoms": 0.47, "density_g_per_cm3": 11.72, "volume_Å3_per_atom": 16.76, "magnetic_order": "none", "formation_energy_with_spin_orbit_eV_per_atom": -0.975, "band_gap_with_spin_orbit_eV": 0.0, "states_at_fermi_level_with_spin_orbit_per_eV_per_atom": 0.21, "dimensions_of_bonding": 3, "is_polar": false, "nearest_neighbours_Å": {"Ni–Al": 2.46, "Pt–Al": 2.72, "Hf–Pt": 2.78}, "neighbours": {"Hf": "4 Pt at 2.78 Å, 1 Ni at 2.80 Å, 6 Al (4 at 3.01 and 2 at 3.07 Å) and 2 Hf at 3.51 Å", "Ni": "6 Al at 2.46 Å and 3 Hf at 2.80 Å", "Pt": "3 Al at 2.72 Å and 6 Hf at 2.78 Å", "Al": "2 Ni at 2.46 Å (91° apart), 2 Pt at 2.72 Å, 2 Al at 2.98 Å and 6 Hf (4 at 3.01 and 2 at 3.07 Å)"}, "shortest_distances_of_other_pairs_Å": {"Ni–Ni": 3.51, "Pt–Pt": 3.51}, "lowest_mixture_of_other_formulas": [{"formula": "HfPtAl", "space_group": "P-62c", "share_of_atoms": 0.5, "formation_energy_eV_per_atom": -1.118, "structure_is_from": "the Materials Project"}, {"formula": "Hf3Ni2PtAl3", "space_group": "P-6", "share_of_atoms": 0.5, "formation_energy_eV_per_atom": -0.822, "structure_is_from": "our own calculations"}], "energy_above_that_mixture_meV_per_atom": 1}, "notes_on_the_results": {"notes": ["The relaxed crystal is itself among the listed phases, one built by analogy with a form of Hf₃NiCu₂Al₃.", "No lower state came from starting with parallel spins."]}, "run_times": {"relaxation_and_ground_state": ["The learned potential PET-OMat, first guess at the structure, which DFT may not use (9 atoms): 8 s on 4 vCPUs (AMD EPYC).", "r²SCAN single point, 5 runs (9 atoms): from 11 s (250 k-points, light settings) to 20 s (686 k-points) on 4 vCPUs (AMD EPYC), summing to 81 s.", "r²SCAN relaxation (9 atoms, 297 k-points, 5 steps): 25 s on 4 vCPUs (AMD EPYC).", "r²SCAN single point with band energies (9 atoms, 396 k-points, bands at 158 k-points): 13 s on 16 vCPUs (AMD EPYC).", "r²SCAN single point with density of states (9 atoms, 128 k-points, 1,024-point k-mesh for the density of states): 18 s on 4 vCPUs (AMD EPYC).", "r²SCAN+SOC single point with density of states (9 atoms, 128 k-points, 1,024-point k-mesh for the density of states): 26 s on 16 vCPUs (AMD EPYC).", "Together these used 19 vCPU-minutes."]}}